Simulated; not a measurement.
{"formula": "BaTiSe3", "space_group": "P6_3/mmc", "property": "Seebeck coefficient against doping and temperature", "of": {"carriers": "holes"}, "method": {"name": "Boltzmann equation at a constant relaxation time, on r²SCAN's bands with spin–orbit coupling and without rVV10", "program": "The DFT code and BoltzTraP2 26.3.1", "known_error": "In our tests on six undoped semimetals at 300 K, it had the wrong sign in four, and missed the measured coefficients by 9 to 177 μV/K. In later tests with the DFT code on ScAs and WSi₂, whose bands overlap by over 1 eV, it had the right signs, and missed their small coefficients by up to 7 μV/K. Our only test on a doped crystal whose bands overlap by over 0.1 eV in r²SCAN was Cu₃SbSe₄, which is really a semiconductor, and there it missed measured coefficients by up to 340 μV/K."}, "notes": ["BoltzTraP2 interpolated the bands from 581 k-points that symmetry leaves distinct, and misses further points near the edges by about 1 meV.", "Each mass is that of one parabolic band with as many holes and the same conductivity or Seebeck coefficient. Those are of the holes alone, and count the undoped crystal's own among them.", "The values without an axis are for grains of all orientations side by side.", "While one sign of carrier conducts, the coefficient depends on how the relaxation time changes with energy, and not on its length. The second set of values has scattering in proportion to the density of states, which in doped crystals missed measurements by more, nearly always falling short, and sometimes had the wrong sign. Among undoped semimetals it had the measured sign in CoSi, NbP, NbAs, TaAs and ScAs, but on r²SCAN's bands not in Fe₂VAl.", "Doping only moves the Fermi level in the static crystal's bands, which is crude at 10²¹ per cm³. Phonon drag and polarons are left out, and whether the crystal can be so doped or so heated isn't calculated."], "caution": "Some of these results are doubtful; see the notes after them.", "values": {"net_doping_per_cm3": [1e+18, 1e+19, 1e+20, 1e+21], "seebeck_coefficient_microvolt_per_K": {"300 K": [-28, -28, -25, 48], "600 K": [-13, -13, -7, 68], "900 K": [13, 14, 19, 74]}, "seebeck_coefficient_with_scattering_by_density_of_states_microvolt_per_K": {"300 K": [-28, -28, -27, 14], "600 K": [-42, -42, -40, 2], "900 K": [-45, -45, -43, -8]}, "seebeck_coefficient_by_axis_microvolt_per_K": {"a": {"300 K": [44, 44, 45, 56], "600 K": [98, 98, 99, 100], "900 K": [134, 134, 135, 127]}, "c": {"300 K": [-68, -68, -72, 22], "600 K": [-75, -76, -76, 13], "900 K": [-56, -55, -53, 6]}}, "conductivity_over_relaxation_time_1e18_per_ohm_m_s": {"300 K": [32, 32, 31, 33], "600 K": [37, 37, 36, 42], "900 K": [44, 44, 44, 51]}, "conductivity_over_relaxation_time_by_axis_1e18_per_ohm_m_s": {"a": {"300 K": [17, 17, 19, 37], "600 K": [20, 20, 21, 40], "900 K": [24, 24, 25, 43]}, "c": {"300 K": [62, 62, 55, 25], "600 K": [71, 70, 66, 45], "900 K": [83, 83, 80, 67]}}, "undoped_seebeck_coefficient_microvolt_per_K": {"300 K": -28, "600 K": -13, "900 K": 13}, "undoped_seebeck_coefficient_with_scattering_by_density_of_states_microvolt_per_K": {"300 K": -28, "600 K": -42, "900 K": -45}, "undoped_seebeck_coefficient_by_axis_microvolt_per_K": {"a": {"300 K": 44, "600 K": 98, "900 K": 134}, "c": {"300 K": -68, "600 K": -75, "900 K": -56}}, "undoped_conductivity_over_relaxation_time_1e18_per_ohm_m_s": {"300 K": 32, "600 K": 37, "900 K": 44}, "undoped_conductivity_over_relaxation_time_by_axis_1e18_per_ohm_m_s": {"a": {"300 K": 17, "600 K": 20, "900 K": 24}, "c": {"300 K": 62, "600 K": 71, "900 K": 83}}, "undoped_carriers_of_each_sign_per_cm3": {"300 K": 2.6e+20, "600 K": 3.7e+20, "900 K": 5.2e+20}, "fermi_level_below_the_valence_band_top_eV": {"300 K": [0.13, 0.13, 0.14, 0.24], "600 K": [0.12, 0.12, 0.14, 0.23], "900 K": [0.11, 0.11, 0.12, 0.21]}, "conductivity_mass_in_electron_masses": {"300 K": [0.72, 0.72, 0.74, 0.91], "600 K": [0.81, 0.81, 0.82, 0.88], "900 K": [0.85, 0.85, 0.86, 0.89]}, "seebeck_mass_in_electron_masses": {"300 K": [1.3, 1.3, 1.3, 2.3], "600 K": [1.8, 1.8, 1.9, 2.5], "900 K": [2.2, 2.2, 2.2, 2.5]}, "highest_power_factor_over_relaxation_time_1e10_W_per_m_K2_s": {"300 K": 7.5, "600 K": 20, "900 K": 28}, "doping_at_that_power_factor_per_cm3": {"300 K": 1e+21, "600 K": 1e+21, "900 K": 1e+21}, "seebeck_coefficient_at_that_power_factor_microvolt_per_K": {"300 K": 48, "600 K": 68, "900 K": 74}, "overlap_of_these_bands_eV": 0.22}, "structure": {"cell": {"a": 7.028, "c": 6.008}, "sites": [["Ba", "2c", "1/3", "2/3", 0.25], ["Ti", "2a", 0, 0, 0], ["Se", "6h", 0.8306, 0.6612, 0.25]], "relaxed_in": "r²SCAN+rVV10", "starting_structure": "a calculated one from the Materials Project"}, "ground_state": {"method": "r²SCAN+rVV10", "program": "dft", "energy_above_hull_meV_per_atom": 5, "magnetic_order": "none"}, "notes_on_the_results": {"notes": ["The undoped crystal's own electrons and holes change the coefficient by 10 μV/K or more up to 10²¹ per cm³ at 300 K, up to 10²¹ at 600 K and up to 10²¹ at 900 K, and the second set's often at heavier doping and lower temperature too. Those values, of which some even have their sign reversed, hang on the overlap, and on giving electrons and holes the same relaxation time. r²SCAN can close a real gap. HSE06 gives these bands no gap.", "The bands have an overlap of 0.22 eV, against an overlap of 0.17 eV without spin–orbit coupling. A narrow gap or an overlap can change much with the method, and these results with it.", "Within 0.3 eV of their top, the valence bands have maxima at Γ (one valley) and at a point near k = (0, 0, 0.22) (2 valleys, 0.12 eV lower). Here k is in the reciprocal axes of the conventional cell. Valleys with a barrier of under 15 meV between them count as one.", "If the real crystal has a gap, even HSE06 may leave it too narrow or closed, since the structure was relaxed without one, which can move the bonds that set it.", "The undoped values hang on the overlap, and the coefficient above all on the assumption that electrons and holes have the same relaxation time. At 900 K the two sets disagree even in its sign, so the bands alone don't settle it.", "The highest power factor is sought among the dopings of 10¹⁷ to 10²¹ per cm³ that give the coefficient the carriers' own sign, and leave the Fermi level within 0.5 eV of the overlap. At 300, 600 and 900 K it is still rising at one of those limits. At 300, 600 and 900 K its coefficient is under 100 μV/K in size, so the carriers' own conduction of heat would leave a poor thermoelectric."]}, "run_times": {"this_property": ["r²SCAN single point, 2 runs (10 atoms): 12 s (4×4×4 k-mesh) and 24 s (392 k-points) on 4 vCPUs (AMD EPYC).", "r²SCAN single point with band energies, 2 runs (10 atoms, 252 k-points): 17 s (bands at 102 k-points) and 21 s (bands at 265 k-points) on 16 vCPUs (AMD EPYC).", "r²SCAN single point with band energies, 2 runs (10 atoms, 252 k-points): 23 s (bands at 21 k-points) and 24 s (bands at 29 k-points) on 4 vCPUs (AMD EPYC).", "r²SCAN+SOC single point with band energies, 4 runs (10 atoms, 252 k-points): from 22 s (bands at 24 k-points) to 84 s (bands at 244 k-points) on 16 vCPUs (AMD EPYC), summing to 3.6 min.", "BoltzTraP2, band interpolation and Boltzmann transport (10 atoms, 12 bands, 581 irreducible k-points): 15 s on 4 vCPUs (Intel Xeon).", "BoltzTraP2, band interpolation and search for valleys (10 atoms, 12 bands, 581 irreducible k-points): 13 s on 4 vCPUs (Intel Xeon).", "Together these used 75 vCPU-minutes."]}}